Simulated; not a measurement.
{"formula": "Sr4SCl6", "space_group": "P4_2/nmc", "property": "relaxed structure and formation energy", "method": {"name": "r²SCAN+rVV10", "program": "dft"}, "notes": ["A learned potential took the relaxation's first steps, and DFT finished it. No distortion of lower symmetry was looked for, except any that an order of spins or orbitals brings, so the crystal may be unstable against one.", "The hull is built from a list of measured and predicted phases of these elements, in the same method. Most of those were relaxed by a learned potential and then loosely by DFT, which in a few left the potential's cell as it was.", "A label such as Cl1 counts that element's sites, in the structure's order.", "Our list of phases has no other structure of this formula, so none was compared.", "The gap of a halide in r²SCAN+rVV10 is typically 25 to 35% too narrow, by our tests."], "values": {"formation_energy_eV_per_atom": -2.8, "energy_above_hull_meV_per_atom": 51, "cohesive_energy_eV_per_atom": 4.5, "band_gap_eV": 4.56, "gap_is_direct": true, "least_direct_gap_eV": 4.56, "density_g_per_cm3": 3.02, "volume_Å3_per_atom": 29.75, "magnetic_order": "none", "dimensions_of_bonding": 3, "is_polar": false, "nearest_neighbours_Å": {"Sr–S": 2.84, "Sr–Cl": 2.91}, "neighbours": {"Sr": "1 S at 2.84 Å and 6 Cl at 2.91 to 3.11 Å", "S": "4 Sr at 2.84 Å", "Cl1": "4 Sr (2 at 2.91 and 2 at 2.95 Å)", "Cl2": "4 Sr (2 at 2.99 and 2 at 3.11 Å)"}, "lowest_mixture_of_other_formulas": [{"formula": "SrCl2", "space_group": "Pnma", "share_of_atoms": 0.818, "formation_energy_eV_per_atom": -2.932, "structure_is_by_analogy": true}, {"formula": "SrS", "space_group": "Fm-3m", "share_of_atoms": 0.182, "formation_energy_eV_per_atom": -2.489, "structure_is_from": "the Materials Project"}], "energy_above_that_mixture_meV_per_atom": 51}, "structure": {"origin_choice": 2, "cell": {"a": 9.701, "c": 6.954}, "sites": [["Sr", "8g", 0.25, 0.0068, 0.0543], ["S", "2a", 0.75, 0.25, 0.75], ["Cl", "4d", 0.25, 0.25, 0.3091], ["Cl", "8f", 0.5368, 0.4632, 0.25]], "relaxed_in": "r²SCAN+rVV10", "before_relaxation": {"source": "a calculated one from the Alexandria database", "space_group": "P4_2/nmc", "origin_choice": 2, "cell": {"a": 9.841, "c": 7.035}, "sites": [["Sr", "8g", 0.25, 0.0063, 0.0551], ["S", "2a", 0.75, 0.25, 0.75], ["Cl", "4d", 0.25, 0.25, 0.3088], ["Cl", "8f", 0.5363, 0.4637, 0.25]]}}, "notes_on_the_results": {"notes": ["Through its 1 S and 6 Cl, Sr shares edges with 9 Sr, and corners with 3 Sr.", "The formation energy is relative to fcc Sr (ferromagnetic in r²SCAN+rVV10, unlike the real metal; the moments lower that metal by about 8 meV per Sr atom), orthorhombic S₈ and Cl₂ molecules.", "The SrCl₂ in the mixture lies 9 meV per atom below a measured form, which is in space group Fm-3m (COD 1541509).", "The relaxed crystal is itself among the listed phases, one from Alexandria.", "No moments survive from a start with parallel spins.", "The band gap is direct, at Γ."], "on_the_method": {"known_error": "On compounds with a large volume per atom in our tests, it missed measured formation enthalpies by 0.06 eV per atom and volumes by 1.7% on average. Its competing phases and elements may have used any of our builds. Put on one zero, their energies agreed within 0.13 meV per atom in nine of ten, but about one magnetic run in fifty ended in another state."}}, "run_times": {"relaxation_and_ground_state": ["The learned potential PET-MAD, first guess at the structure, which DFT may not use (22 atoms): 13 s on 4 vCPUs (Intel Xeon).", "r²SCAN+rVV10 single point (22 atoms, 16 k-points, spin-polarised): 17 s on 4 vCPUs (Intel Xeon).", "r²SCAN+rVV10 single point (22 atoms, 72 k-points): 11 s on 16 vCPUs (Intel Xeon).", "r²SCAN+rVV10 relaxation (22 atoms, 16 k-points, 5 steps): 12 s on 16 vCPUs (Intel Xeon).", "r²SCAN+rVV10 single point with band energies (22 atoms, 16 k-points, bands at 31 k-points): 14 s on 16 vCPUs (Intel Xeon).", "r²SCAN+rVV10 single point with band energies (22 atoms, 16 k-points, bands at 3 k-points): 10 s on 4 vCPUs (Intel Xeon).", "Together these used 13 vCPU-minutes."]}}